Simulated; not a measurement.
{"material": "amorphous Sc₀.₅Ta₀.₅O₁.₇₁N₀.₁₉ on 4H-SiC", "family": "amorphous insulators on GaN and silicon carbide", "design": {"channel": "4H-SiC", "host": "Sc", "guest": "Ta", "share": 0.5, "nitrogen": 0.1}, "what": "band alignment of amorphous Sc₀.₅Ta₀.₅O₁.₇₁N₀.₁₉ on 4H-SiC(0001)", "method": "The line-up is the mean of 10 stacks in r²SCAN, and the insulator's edges are the median of 6 vibrating cells in dielectric-dependent PBE0. All were quenched with the learned potential PET-MAD. The channel's edges are HSE06's, with spin–orbit coupling. The code is our DFT code, but for the channel's lattice and spin–orbit shift and the permittivity, which are VASP's. The interfaces are abrupt, with no interlayer. A stack has a gap if r²SCAN gives it over 0.3 eV at its one k-point. The others are averaged in, and the barriers are unsound if they are the majority. The optical permittivity is from r²SCAN in VASP.", "check_against_measurements": {"summary": "Barriers for holes were compared with 18 photoemission values from three groups, mostly of simple oxides on GaN. A change of insulator within one group's values was 0.63 eV off, against 1.03 eV for predicting no change, but among the metal oxides alone it was hardly better than predicting no change. Barriers for electrons failed the same check (1.6 eV off, no better than no change), and oxynitrides, the interface's own dipole and the other properties are unchecked.", "properties": {"barrier for holes": {"bar": "missed, with an error in a change of 0.63 eV, where 0.5 was allowed and predicting no change gives 1.03", "least_change_taken_as_resolved": "0.65 eV"}}, "failed": {"barrier for electrons": "an error in a change of 1.63 eV, against a bar of 0.50 and 1.60 for predicting no change"}}, "known_limit": "Against 12 measured cases on GaN and SiC, ten of this method's conduction edges were within about 0.8 eV, as often high as low. MgO's was about 3 eV too low, and that of an oxide of Al and Ti 1.5 eV too high. So a change in the barrier for electrons between insulators was no better than predicting none.", "caveats": ["By our own rule, a cell is partly crystallised if its cations' strongest Bragg peak is over half a perfect crystal's. Glassy ones have 0.15 to 0.4 of it, and some lie between.", "The hybrid's gaps of these glasses can miss those of real films by about 2 eV either way. Silica's is 9.9 eV against a measured 8.9 (Afanas'ev and Stesmans, 2000), and MgO's barriers on GaN are 2.3 eV for holes and 0.1 for electrons, against a measured 1.2 and 2.8 (Supardan and colleagues, 2019)."], "percent_of_stacks_with_a_gap": 100.0, "channel_gap_ev": 3.137, "values": {"electron_barrier_ev": 0.262, "hole_barrier_ev": 1.625, "insulator_gap_ev": 5.025, "density_g_cm3": 6.028, "optical_permittivity": 4.359}, "standard_errors_of_sampling": {"electron_barrier_ev": 0.09, "hole_barrier_ev": 0.077, "insulator_gap_ev": 0.097, "density_g_cm3": 0.072, "optical_permittivity": 0.077}, "partly_crystallised_but_counted_with_the_rest": {"stacks": "0 of 10", "cells_of_the_glass": "1 of 6"}, "definitions": "The barrier for holes is the channel's valence edge less the insulator's, and that for electrons is the insulator's conduction edge less the channel's. By our own rule, the glass's valence edge passes over one filled level for every 20 anions, which in oxides usually puts it 0.2 to 0.7 eV under the highest, and with nitrogen can put it further. Its conduction edge passes over up to as many empty levels that are spread over fewer than ten atoms.", "run_times": ["r²SCAN and HSE06 on the channel's crystal in our DFT code (8 atoms): 8 s on 16 vCPUs (Intel Xeon).", "melt, quench and vibrations of the glass with PET-MAD, 6 runs (99 atoms): 1,818 to 2,136 s each on 4 vCPUs (AMD EPYC).", "r²SCAN relaxation of the glass in our DFT code, 6 runs (99 atoms): 211 to 496 s each on 16 vCPUs (Intel Xeon).", "levels of the glass in our DFT code, once with HSE06 and twice with dielectric-dependent PBE0, 6 runs (99 atoms): 332 to 553 s each on 16 vCPUs (Intel Xeon).", "melt and quench of the insulator on the channel with PET-MAD, 10 runs (278 atoms): 973 to 2,416 s each on 16 vCPUs (AMD EPYC, Intel Xeon).", "r²SCAN relaxation of the stack in our DFT code, 10 runs (374 atoms): 226 to 627 s each on 16 vCPUs (Intel Xeon)."]}